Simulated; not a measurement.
{"formula": "Cd2BeO3", "space_group": "Cmc2_1", "property": "point defect", "of": {"defect": "Li on Be's site"}, "method": {"name": "r²SCAN supercell at one k-point, searched from several starting structures in PBEsol, corrected for its size, and set against HSE06's band edges", "program": "VASP 6.6.1, with our DFT code for the band edges and the permittivity, and pydefect 0.10.1 for the correction", "known_error": "Twenty-four acceptors' levels were 0.26 eV from measured ones on average, and mostly too deep, and localised holes were up to 0.8 eV too deep; formation energies were 0.5 eV off for Schottky and Frenkel pairs, nearly all in halides, and a like calculation of neutral oxygen vacancies was 0.8 eV off."}, "notes": ["Charges from +1 to −1 were calculated, in a supercell of 72 atoms whose images lie 9.9 Å apart. There, at one mean-value k-point, away from Γ, VASP relaxed nine defect structures with PBEsol, and then, with r²SCAN, the best at each charge that the defect held. A relaxation stops, often at its first step in the second functional, once it is predicted to gain under 4 meV more in the first or 8 meV in the second, and that gain is counted. One that runs out of steps may have up to 50 meV left. The size correction (after Kumagai and Oba) uses a static permittivity of 9.6 to 14.1 by axis.", "The remaining notes are on the crystal's structure and ground state.", "The gap of an oxide of Zn, Cd, In or tetravalent Sn in r²SCAN is often half the real one."], "caution": "Some of these results are doubtful; see the notes after them.", "values": {"host_band_gap_eV": 2.15, "stable_charges": [1, 0, -1], "transition_levels": [{"charges": "+1/0", "above_valence_band_eV": null, "below_conduction_band_eV": null}, {"charges": "0/-1", "above_valence_band_eV": 0.7, "below_conduction_band_eV": 1.44, "kind": "hole localised at the defect"}], "formation_energy_with_fermi_level_at_valence_band_top_eV": {"+1": 1.31, "0": 1.8, "-1": 2.5}, "formation_energy_with_fermi_level_in_mid_gap_eV": 1.43, "growth_for_these_energies": {"favours_the_defect": "most", "chemical_potentials_from_elements_at_0_K_eV": {"Li": -2.45, "Be": -4.86}, "in_equilibrium_with": ["the phases into which the crystal would decompose, in its place", "O₂ gas at 1000 K and 1 bar", "solid BeO from the Materials Project", "solid Li₂BeO₂ from our own calculations"]}, "unpaired_electrons": {"+1": 0, "0": 1, "-1": 0}, "capture_of_a_carrier": {"charge_before": 0, "captures": "electron", "zero_phonon_line_eV": 1.44, "relaxation_energy_eV": 0.81, "mean_phonon_energy_meV": 66, "huang_rhys_factor": 12.3, "classical_barrier_to_nonradiative_capture_eV": 0.12, "emission_peak_if_radiative_eV": 0.63, "emission_width_at_300_K_eV": 0.59}}, "structure": {"cell": {"a": 10.066, "b": 5.78, "c": 4.972}, "sites": [["Cd", "8b", 0.1554, 0.186, 0], ["Be", "4a", 0, 0.3484, 0.4795], ["O", "4a", 0, 0.4127, 0.1562], ["O", "8b", 0.1367, 0.1936, 0.5453]], "relaxed_in": "r²SCAN", "starting_structure": "a calculated one from the Alexandria database"}, "ground_state": {"method": "r²SCAN", "program": "our DFT code", "energy_above_hull_meV_per_atom": 82, "magnetic_order": "none"}, "notes_on_the_results": {"notes": ["Aligned by the mean electrostatic potential, HSE06's valence-band top lies 0.73 eV below r²SCAN's, and its conduction-band bottom 0.23 eV above r²SCAN's, whose gap is 1.19 eV with the supercell's settings. Unless it is said below, a deep level stays put while those edges move, so its depth changes by that edge's shift.", "The level (+1/0) isn't settled, since if the localised hole comes out too deep, it comes out too near the valence band. The crossing (+1/−1) doesn't depend on that, and lies 0.60 eV above the valence-band top. At the level (0/−1) the hole is localised on a single O (one with 1 Be, 2 Cd and 1 Li neighbours). Its energy is taken from the orbital that it empties, in the distorted cell with that orbital filled, since r²SCAN would spread it out, and moves with the valence-band top from r²SCAN to HSE06.", "At a charge of −1, it has 4 O at 1.83 to 1.88 Å, where Be had 4 O at 1.64 to 1.67 Å. At a charge of +1, it has 4 O at 1.76 to 2.10 Å, where Be had 4 O at 1.64 to 1.67 Å, and lies 0.5 Å off the site, and one O atom has moved 1.1 Å off its site, and two O have formed a bond of 1.50 Å. At a charge of 0 the defect has the localised hole. 55% of its orbital is on one O, with 22% on another O nearby. The first O's bond to Be, of 1.57 Å, lengthens by 0.02 Å, its bond to Li, of 1.85 Å, lengthens by 0.18 Å, and its 2 bonds to Cd, of 2.14 Å, lengthen by 0.06 Å. The O moves 0.19 Å relative to those neighbours.", "These energies put the crystal 82 meV per atom above its competing phases of other formulas, so it is taken as level with them, which narrows the chemical potentials' range or fixes them.", "At a charge of 0 the defect can capture an electron from the conduction-band bottom, which frees 1.44 eV. The atoms then move, by 2.5 amu^½ Å in mass-weighted distance, and give 0.81 eV to phonons, so the emission peaks at 0.63 eV. Of that relaxation, 0.23 eV is the correction for the cell's size, mostly for the ions' polarisation beyond it. The motion and its forces are only those within the cell. By the forces that set off that motion, the phonons' mean energy is 66 meV, and so the Huang–Rhys factor is 12. That makes the band 0.54 eV wide at half its height in the cold, and 0.59 eV at 300 K. The two states' parabolas cross 0.12 eV up, which is the classical barrier to capture without light. Any error in HSE06's gap passes into these energies. Stiff modes rule the phonons' mean energy, so the Huang–Rhys factor is a lower bound. In our tests in GaN, this method's emission peaks were 0.15 to 0.9 eV too low.", "These numbers aren't settled, and are only for information. Counted from the valence-band top, the runs put the level (+1/0) at 0.49 eV.", "O₂ is taken as no richer than at 1000 K and 1 bar, and all else is at 0 K. No growth is in equilibrium with so unstable a crystal. Its own atoms' chemical potentials are on average 0.08 eV higher than those that are used, and one element's may be many times that, which would shift the formation energies, but not the levels.", "The charge 0 is stable by only 0.11 eV, which is within this method's error, so it may not be stable at all. This Li has no valence electron left to give once the defect's charge is −1, so at +1 the further holes are on the host's atoms. Only the nearest neighbours are listed, so longer bonds may be left out."]}, "run_times": {"this_property": ["Our DFT code, r²SCAN single point (12 atoms, 72 k-points): 12 s on 4 vCPUs (Intel Xeon Platinum 8259CL).", "Our DFT code, HSE06 single point with band energies (12 atoms, 150 k-points, bands at 3 k-points): 47 s on 16 vCPUs (AMD EPYC).", "Our DFT code, r²SCAN single point with band energies (12 atoms, 150 k-points, bands at 4 k-points): 7 s on 4 vCPUs (AMD EPYC 9R45).", "Our DFT code, r²SCAN DFPT Γ-point phonons, permittivity and Born charges with their ground state (12 atoms, 160 k-points, further k-points of its own for the field's response): 1.7 min on 16 vCPUs (AMD EPYC).", "pydefect, finite-size charge corrections, 15 runs: 2 to 4 s each on 4 vCPUs (Intel Xeon), summing to 51 s.", "Its runs, timed or not, include those on the perfect crystal, and any on an element, but not those behind its hull of competing phases."]}}